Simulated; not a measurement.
{"formula": "Na2Ag2CuCl6", "space_group": "C2/m", "property": "magnetic ground state among collinear orders", "method": {"name": "r²SCAN", "program": "dft", "known_error": "On insulators without a U in our tests, it told rightly whether a magnet has a net moment or is an antiferromagnet in 124 of 135, missed measured ordered moments by 0.4 μB on average, and gave an order to 9 of 22 that really have none. Its competing phases and elements may have used any of our builds. Put on one zero, their energies agreed within 0.13 meV per atom in nine of ten, but about one magnetic run in fifty ended in another state."}, "notes": ["The moments are spins alone, and a site's is that within a sphere whose radius is about 0.4 of its atom's shortest bond.", "A label such as Cl1 counts that element's sites, in the structure's order.", "r²SCAN binds monovalent Cu in halides too weakly against divalent Cu and the metal, by 0.3 to 0.5 eV for each Cu atom in our tests against measurement. So it makes the real CuCl, CuBr and CuI unstable, and halides with less Cu too stable."], "caution": "Some of these results are doubtful; see the notes after them.", "structure": {"cell": {"a": 6.742, "b": 11.632, "c": 6.571, "beta": 108.09}, "sites": [["Na", "4g", 0, 0.3341, 0], ["Ag", "4h", 0, 0.1816, 0.5], ["Cu", "2a", 0, 0, 0], ["Cl", "4i", 0.2095, 0, 0.7907], ["Cl", "8j", 0.23, 0.1591, 0.2449]], "relaxed_in": "r²SCAN", "starting_structure": "a calculated one from the Alexandria database"}, "values": {"magnetic_order": "antiferromagnetic", "kind_of_order_is_decided_in_this_method": true, "net_moment_μB_per_formula_unit": 0.0, "site_moments_μB": {"Cu": [0.54, -0.54], "Cl1": [0.07, -0.07], "Cl2": [0.03, -0.03]}, "list_of_orders": [{"order": "the ground state's order (spins opposed in all of the Cu–Cu pairs at 6.57 Å and none at 6.72 Å)", "energy_meV_per_magnetic_atom": -2.0}, {"order": "spins opposed in none of the Cu–Cu pairs at 6.57 Å and all at 6.72 Å", "energy_meV_per_magnetic_atom": -2.0}, {"order": "spins opposed in all of the Cu–Cu pairs at 6.57 Å and half at 6.72 Å", "energy_meV_per_magnetic_atom": -1.1}, {"order": "spins opposed in none of the Cu–Cu pairs at 6.57 Å and half at 6.72 Å", "energy_meV_per_magnetic_atom": -0.6}, {"order": "parallel spins", "energy_meV_per_magnetic_atom": 0}]}, "ground_state": {"method": "r²SCAN", "program": "dft", "energy_above_hull_meV_per_atom": 32}, "notes_on_the_results": {"notes": ["By their coarse meshes of k-points, the list's energies can be several meV off.", "Spins are opposed in all of the Cu–Cu pairs at 6.57 Å and in none at 6.72 Å. The spins form alternating (001) layers, 6.2 Å apart. With its spins parallel, the net moment is 1.00 μB per formula unit, which counts the spin outside the spheres too.", "This is the lowest state found from seven collinear starts. The list's distances and energies, per Cu, are from rougher runs with fewer k-points, on the structure relaxed from parallel spins. With the full k-points, and relaxed only where that promised a gain, this state lies 2.1 meV per Cu below parallel spins. Relaxing this order promised next to no gain, so its structure is the one to which the parallel start relaxed. The list leaves out further states, from +1.4 up.", "Without a U, the gap in r²SCAN of a compound with moments on an open d shell can be several times too narrow."]}}